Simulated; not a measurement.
{"formula": "Ta2Te3", "space_group": "P2_1/m", "property": "relaxed structure and formation energy", "method": {"name": "r²SCAN+rVV10", "program": "dft", "known_error": "On layered crystals in our tests, it missed measured formation enthalpies by 0.08 eV per atom and volumes by 1.9% on average. Its competing phases and elements may have used any of our builds. Put on one zero, their energies agreed within 0.13 meV per atom in nine of ten, but about one magnetic run in fifty ended in another state."}, "notes": ["A learned potential took the relaxation's first steps, and DFT finished it. No distortion of lower symmetry was looked for, except any that an order of spins or orbitals brings, so the crystal may be unstable against one.", "The values with spin–orbit coupling rest on a further run, with no atom moved. All the others leave it out.", "The hull is built from a list of measured and predicted phases of these elements, in the same method. Most of those were relaxed by a learned potential and then loosely by DFT, which in a few left the potential's cell as it was.", "In our tests the cohesive energies of 22 transition metals missed by 0.4 eV per atom on average, and a compound carries its elements' errors in proportion.", "The states at the Fermi level are averaged over about 0.1 eV.", "A label such as Ta1 counts that element's sites, in the structure's order.", "The formation energy is relative to bcc Ta and trigonal Te."], "structure": {"cell": {"a": 7.658, "b": 3.578, "c": 10.268, "beta": 111.04}, "sites": [["Ta", "2e", -0.0002, 0.25, 0.3777], ["Ta", "2e", 0.8699, 0.25, 0.0243], ["Te", "2e", 0.2401, 0.25, 0.199], ["Te", "2e", 0.2658, 0.25, 0.8212], ["Te", "2e", 0.7199, 0.25, 0.4851]], "relaxed_in": "r²SCAN+rVV10", "before_relaxation": {"source": "a calculated one from the Alexandria database", "space_group": "P2_1/m", "cell": {"a": 8.073, "b": 3.586, "c": 10.304, "beta": 110.15}, "sites": [["Ta", "2e", 0.0019, 0.25, 0.3778], ["Ta", "2e", 0.879, 0.25, 0.028], ["Te", "2e", 0.2313, 0.25, 0.1972], ["Te", "2e", 0.2504, 0.25, 0.816], ["Te", "2e", 0.7302, 0.25, 0.4848]]}}, "values": {"formation_energy_eV_per_atom": -0.357, "energy_above_hull_meV_per_atom": 60, "cohesive_energy_eV_per_atom": 5.2, "band_gap_eV": 0.0, "states_at_fermi_level_per_eV_per_atom": 0.31, "unenhanced_sommerfeld_coefficient_mJ_per_K2_per_mol_of_atoms": 0.72, "density_g_per_cm3": 9.42, "volume_Å3_per_atom": 26.26, "magnetic_order": "none", "formation_energy_with_spin_orbit_eV_per_atom": -0.355, "band_gap_with_spin_orbit_eV": 0.0, "states_at_fermi_level_with_spin_orbit_per_eV_per_atom": 0.29, "dimensions_of_bonding": 2, "is_polar": false, "nearest_neighbours_Å": {"Ta–Te": 2.74}, "neighbours": {"Ta1": "6 Te at 2.74 to 3.03 Å and 5 Ta (2 at 3.08, 1 at 3.40 and 2 at 3.58 Å) [TaTe₆ octahedron, uneven bonds, angles 76 to 112°]", "Ta2": "5 Te (1 at 2.76, 2 at 2.79 and 2 at 2.82 Å) and 5 Ta (2 at 2.85, 1 at 3.40 and 2 at 3.58 Å)", "Te1": "4 Ta (1 at 2.76, 2 at 2.79 and 1 at 3.03 Å)", "Te2": "4 Ta (2 at 2.82 and 2 at 2.92 Å)", "Te3": "3 Ta (1 at 2.74 and 2 at 2.76 Å)"}, "lowest_mixture_of_other_formulas": [{"formula": "TaTe2", "space_group": "C2/m", "share_of_atoms": 0.765, "formation_energy_eV_per_atom": -0.428, "structure_is_from": "the Materials Project"}, {"formula": "Ta21Te13", "space_group": "P6mm", "share_of_atoms": 0.234, "formation_energy_eV_per_atom": -0.295, "structure_is_from": "the Materials Project"}], "energy_above_that_mixture_meV_per_atom": 40}, "measured": ["Measured on Ta2Te3 (C2/m): volume 25.83 Å³/atom (diffraction)."], "notes_on_the_results": {"notes": ["Through its 6 Te, Ta1 shares a face with 1 Ta, edges with 4 Ta, and corners with 4 Ta (Ta–Te–Ta 115 to 118°). Through its 5 Te, Ta2 shares a face with 1 Ta, edges with 4 Ta, and corners with 4 Ta (Ta–Te–Ta 115 to 118°).", "The strongest bonds, judged by their lengths, form layers, and the shortest contact between those is Te–Te at 3.79 Å.", "The crystal lies 60 meV per atom above another structure of this formula, a measured one (COD 1539830) in space group C2/m. That structure has a formation energy of −0.417 eV per atom and 26.5 Å³ per atom, and is listed with 10 atoms in its primitive cell. On its own mesh of k-points, that structure's gap is zero in r²SCAN+rVV10.", "No lower state came from starting with parallel spins."]}, "run_times": {"relaxation_and_ground_state": ["The learned potential PET-MAD, first guess at the structure, which DFT may not use (10 atoms): 11 s on 4 vCPUs (Intel Xeon).", "r²SCAN+rVV10 single point, 2 runs (10 atoms): 13 s (120 k-points, light settings) and 17 s (40 k-points, spin-polarised) on 4 vCPUs (AMD EPYC).", "r²SCAN+rVV10 single point, 2 runs (10 atoms, 120 k-points, spin-polarised, light settings): 8 to 9 s each on 16 vCPUs (AMD EPYC).", "r²SCAN+rVV10 relaxation, 2 runs (10 atoms): 15 s (336 k-points, 5 steps) and 16 s (144 k-points, 9 steps) on 16 vCPUs (AMD EPYC).", "r²SCAN+rVV10 single point with band energies (10 atoms, 168 k-points, bands at 270 k-points): 14 s on 16 vCPUs (AMD EPYC).", "r²SCAN+rVV10 single point with density of states (10 atoms, 70 k-points, 560-point k-mesh for the density of states): 9 s on 16 vCPUs (AMD EPYC).", "r²SCAN+rVV10+SOC single point with density of states (10 atoms, 70 k-points, 560-point k-mesh for the density of states): 45 s on 16 vCPUs (AMD EPYC).", "Together these used 34 vCPU-minutes."]}}